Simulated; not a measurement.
{"formula": "ThNi2B2C", "space_group": "I4/mmm", "property": "phonon-limited electrical resistivity", "method": {"name": "Harmonic phonons and their coupling to the electrons by linear response in PBEsol, with spin–orbit coupling, and then the Boltzmann equation, whose result our own script scales to the converged plasma energy", "program": "dft", "known_error": "In our tests on 16 heavy metals it gave 0.6 to 1.3 times the measured resistivities, and typically 0.85 times."}, "notes": ["The mesh of phonons stands for a supercell 11 Å wide. The electrons' smearing of 0.4 eV, with which the phonons were calculated, can hide a weak charge-density wave. For the sums over the Fermi surface, the phonons and their coupling were interpolated onto a much denser mesh.", "The resistivity that is given without an axis is the inverse of the conductivity's mean over directions, the mean free path is a mean too, and the plasma energy a root mean square.", "In our tests on 19 superconductors, which were without spin–orbit coupling, λ in PBEsol missed the value inferred from experiment by a factor of 1.4 on average.", "It's in PBEsol since we don't run r²SCAN's linear response with spin–orbit coupling."], "caution": "Some of these results are doubtful; see the notes after them.", "structure": {"cell": {"a": 3.69, "c": 10.083}, "sites": [["Th", "2a", 0, 0, 0], ["Ni", "4d", 0, 0.5, 0.25], ["B", "4e", 0, 0, 0.3504], ["C", "2b", 0, 0, 0.5]], "relaxed_in": "r²SCAN", "starting_structure": "a calculated one from the Materials Project"}, "values": {"resistivity_300K_microohm_cm": 23, "resistivity_by_axis_300K_microohm_cm": {"a": 20, "c": 33}, "resistivity_rise_300K_percent_per_K": 0.41, "resistivity_77K_microohm_cm": 2.9, "resistivity_of_8nm_wire_along_best_of_three_axes_300K_microohm_cm": 28, "current_weighted_mean_free_path_300K_nm": 4.4, "drude_lifetime_300K_fs": 8.2, "electronic_thermal_conductivity_by_wiedemann_franz_300K_W_per_m_K": 32, "plasma_energy_eV": 5.1, "plasma_energy_by_axis_eV": {"a": 5.4, "c": 4.4}, "root_mean_square_fermi_speed_1e6_m_per_s": 0.45, "states_of_both_spins_at_fermi_level_per_eV_per_atom": 0.55, "electron_phonon_coupling_lambda": 0.63, "transport_electron_phonon_coupling": 0.65, "phonon_energy_below_which_half_of_the_transport_coupling_lies_meV": 21, "phonon_energy_below_which_half_of_the_resistivity_at_77K_lies_meV": 14}, "ground_state": {"method": "r²SCAN", "program": "dft", "energy_above_hull_meV_per_atom": 0, "magnetic_order": "none"}, "notes_on_the_results": {"notes": ["The values aren't for the structure given, but for the one to which it relaxes again in PBEsol without spin–orbit coupling, where its volume is 2.0% smaller.", "In μΩ cm, the resistivity is 1207 times the transport coupling, λ_tr, over the square of the plasma energy in eV, times 0.87 for how fully 300 K excites the phonons, and times 0.86 for the rest: the current favours the states that scatter least, and the bands change within kT of the Fermi level. The rise with temperature and the value at 77 K are by Ziman's formula, which at 77 K lay 10 to 80% above the full Boltzmann equation in our tests.", "The wire is a square one along a, the best of three directions at right angles, whose walls scatter every electron diffusely. Wires in other directions may differ: in our two tests on cubic metals, they gave up to 7% more in NiAl, and about twice as much in ReO₃.", "The mean free path isn't scaled to the converged plasma energy, and its convergence with the mesh for the Fermi surface wasn't checked. With an eighth of the points on the mesh for the Fermi surface, the resistivity comes out 2% lower, and the wire's differs by 2%. The full mesh's density of states is within 3% of the converged one. The phonons' own mesh wasn't refined. The phonons were calculated directly at none of the wavevectors that would double the primitive cell, so an instability there could be missed."]}, "run_times": {"this_property": ["PBEsol single point, 2 runs (6 atoms): 5 s (147 k-points) and 6 s (1,600 k-points) on 4 vCPUs (Intel Xeon).", "PBEsol relaxation (6 atoms, 576 k-points, 7 steps): 9 s on 4 vCPUs (Intel Xeon).", "PBEsol+SOC DFPT electron–phonon coupling with its ground state, Boltzmann resistivity and Eliashberg equations (6 atoms, 9×9×9 k-mesh, 3×3×3 q-mesh, 22×22×22 fine k- and q-mesh): 99 min on 60 vCPUs (Intel Xeon).", "Together these used 99 vCPU-hours."]}}